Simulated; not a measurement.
{"formula": "AgSn2(PO4)3", "space_group": "R-3c", "property": "Bader charges", "method": {"name": "r²SCAN, with Bader's analysis of the density", "program": "our DFT code", "known_error": "In our tests on over 100 crystals, our DFT code's and VASP's mean charges of an element differed by 0.01 e in the median, and by about 0.3 e at most, in perchlorates, where our DFT code's match a calculation with all the electrons."}, "notes": ["A Bader charge is not an oxidation state: in a salt it's usually smaller, and in an alloy it also counts how the atoms share the space.", "Our own script averages the atoms' charges, and gives any maximum of the density on a bond between two like atoms of a non-metal or metalloid to those atoms.", "The values leave out spin–orbit coupling.", "The remaining notes are on the crystal's structure and ground state.", "r²SCAN puts Cu's and Ag's filled d levels too high, so such a compound's gap is typically 0.8 to 1.5 eV too narrow, and can close."], "values": {"mean_charges_e": {"Ag": 0.78, "Sn": 2.8, "P": 3.92, "O": -1.51}, "mean_basin_volumes_Å3": {"Ag": 21.6, "Sn": 9.3, "P": 2.8, "O": 15.9}}, "structure": {"cell": {"a": 8.658, "c": 22.618}, "sites": [["Ag", "6b", 0, 0, 0], ["Sn", "12c", 0, 0, 0.147], ["P", "18e", 0.2915, 0, 0.25], ["O", "36f", 0.0232, 0.1899, 0.9114], ["O", "36f", 0.0275, 0.2089, 0.1942]], "relaxed_in": "r²SCAN", "starting_structure": "a calculated one from the Materials Cloud three-dimensional crystals database, as copied in the data set Massive Atomic Diversity"}, "ground_state": {"method": "r²SCAN", "program": "our DFT code", "energy_above_hull_meV_per_atom": 0, "magnetic_order": "none"}, "notes_on_the_results": {"notes": ["The basins leave out 2% of the cell, where the density is under 0.001 electrons per bohr³."]}, "run_times": {"this_property": ["Our DFT code, r²SCAN single point with Bader charges (36 atoms, 108 k-points): 15 s on 16 vCPUs (AMD EPYC)."]}}